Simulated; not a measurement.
{"formula": "NaPbB5O9", "space_group": "P2_1/c", "property": "point defect", "of": {"defect": "Si on B's site", "site": ["B", "4e", 0.3349, 0.1129, 0.7257]}, "method": {"name": "r²SCAN supercell at one k-point, searched from several starting structures in PBEsol, corrected for its size, and set against HSE06's band edges", "program": "VASP 6.6.1, with our DFT code for the band edges and the permittivity, and pydefect 0.10.1 for the correction"}, "notes": ["Only the nearest neighbours are listed, so longer bonds may be left out. In such a compound of Pb, HSE06's gap may be too wide as well as too narrow, and the levels' depths err with it. The edges' error also passes into the formation energies of charged states, and of those with a shallow or localised carrier.", "The remaining notes are on the crystal's structure and ground state.", "The gap in r²SCAN is typically 20 to 30% too narrow, by our tests.", "With spin–orbit coupling a gap in r²SCAN is usually too narrow, so it needn't be nearer the real one than the gap without."], "caution": "Some of these results are doubtful; see the notes after them.", "values": {"host_band_gap_eV": 5.95, "stable_charges": [1], "further_charges_may_be_stable": true, "transition_levels": [], "formation_energy_with_fermi_level_at_valence_band_top_eV": {"+1": -2.17}, "formation_energy_with_fermi_level_in_mid_gap_eV": 0.8, "growth_for_these_energies": {"favours_the_defect": "most", "chemical_potentials_from_elements_at_0_K_eV": {"Si": -2.83, "B": -1.82}, "in_equilibrium_with": ["elemental Pb", "solid SiO₂ from the Materials Project", "solid Na₂B₈O₁₃ from the Materials Project", "solid NaSi₃BO₈ from the Materials Project"]}}, "structure": {"cell": {"a": 6.525, "b": 13.067, "c": 8.594, "beta": 104.74}, "sites": [["Na", "4e", 0.0351, 0.0886, 0.3704], ["Pb", "4e", 0.4107, 0.7112, 0.4442], ["B", "4e", 0.0449, 0.1516, 0.8535], ["B", "4e", 0.0806, 0.2455, 0.1178], ["B", "4e", 0.2934, 0.5516, 0.7538], ["B", "4e", 0.3349, 0.1129, 0.7257], ["B", "4e", 0.4105, 0.562, 0.1314], ["O", "4e", 0.0044, 0.6733, 0.4933], ["O", "4e", 0.0107, 0.7436, 0.7556], ["O", "4e", 0.0828, 0.5636, 0.7211], ["O", "4e", 0.2463, 0.1934, 0.6024], ["O", "4e", 0.267, 0.1287, 0.8706], ["O", "4e", 0.2722, 0.0139, 0.6492], ["O", "4e", 0.3334, 0.6526, 0.0731], ["O", "4e", 0.3715, 0.0426, 0.3181], ["O", "4e", 0.4309, 0.6264, 0.7312]], "relaxed_in": "r²SCAN", "starting_structure": "a measured one from the Crystallography Open Database"}, "ground_state": {"method": "r²SCAN", "program": "our DFT code", "energy_above_hull_meV_per_atom": 0, "magnetic_order": "none"}, "notes_on_the_results": {"notes": ["Charges from +1 to −1 were calculated, in a supercell of 128 atoms whose images lie 9.4 Å apart. There, at one mean-value k-point, away from Γ, VASP relaxed 14 defect structures with PBEsol, and then, with r²SCAN, the best at each charge that the defect held. A relaxation stops, often at its first step in the second functional, once it is predicted to gain under 4 meV more in the first or 8 meV in the second, and that gain is counted. One that runs out of steps may have up to 50 meV left. The size correction (after Kumagai and Oba) uses a static permittivity of 6.2 to 10.6 by axis. Of three sites it is on the one that is lowest at a charge of +1, by 0.57 and 0.77 eV in PBEsol. Its other charges were started only there, and on another site its levels may differ. Of the five sites that B has, only three were calculated.", "Aligned by the mean electrostatic potential, HSE06's valence-band top lies 0.61 eV below r²SCAN's, and its conduction-band bottom 0.26 eV above r²SCAN's, whose gap is 5.08 eV with the supercell's settings. These values leave out spin–orbit coupling, which narrows the ground state's gap by 0.43 eV. Unless it is said below, a deep level stays put while those edges move, so its depth changes by that edge's shift.", "At a charge of +1, it has 4 O at 1.60 to 1.64 Å, where B had 4 O at 1.44 to 1.50 Å. At a charge of −1, it has 3 O at 1.65 to 1.73 Å, where B had 4 O at 1.44 to 1.50 Å (of which 1 O is now 3.44 Å away), and lies 1.8 Å off the site, and one O atom has moved 1.2 Å off its site.", "The following capture's numbers are only for information, and aren't settled, since the energy of one of its two charges isn't. At a charge of −1 the defect can capture a hole from the valence-band top, which frees 4.68 eV. The atoms then rearrange, by 13.1 amu^½ Å in mass-weighted distance, and give 2.38 eV to phonons, so the emission peaks at 2.31 eV. Of that relaxation, 0.33 eV is the correction for the cell's size, mostly for the ions' polarisation beyond it. The motion and its forces are only those within the cell. An atom moves by 1.5 Å or more, so that distance is too long if a like site lies nearer. By the forces that set off that motion, the phonons' mean energy is 51 meV, and so the Huang–Rhys factor is 47. That makes the band 0.82 eV wide at half its height in the cold, and 0.94 eV at 300 K. The two states' parabolas cross 0.56 eV up, which is the classical barrier to capture without light. Any error in HSE06's gap passes into these energies. This capture is at the level (0/−1), 4.68 eV above the valence-band top and 1.26 eV below the conduction-band bottom. That isn't among the levels above, since the state at a charge of 0 misses being stable by 0.21 eV where it comes nearest. In that state, with one unpaired electron and 67% of the atoms' spin on one Pb, it has 4 O at 1.60 to 1.64 Å, where B had 4 O at 1.44 to 1.50 Å.", "At a charge of −1, but for the move of the conduction-band bottom to HSE06's, electrons are bound hardly more deeply than in the perfect crystal, if at all, and may lie on the host. So that charge isn't counted. Whether a charge more negative than +1 is stable isn't known, since that turns on an energy that this method can't give.", "These numbers aren't settled, and are only for information. With the Fermi level at the valence-band top, the formation energy came out at 2.93 eV at a charge of 0 and 7.62 eV at −1. Counted from the valence-band top, the runs put the level (+1/−1) at 4.89 eV.", "O₂ is taken as no richer than at 1000 K and 1 bar, and all else is at 0 K. With the Fermi level less than 2.17 eV above the valence-band top its energy is below zero, so it would form until it had pushed the Fermi level back.", "The remaining notes are on the crystal's structure and ground state.", "The ground state's band edges weren't searched for again with spin–orbit coupling, so its gap with that may be too wide."], "on_the_method": {"known_error": "Twenty donors' levels were 0.15 eV from measured ones on average, but the seven deeper than 0.1 eV were 0.4 off and the worst 1.4; formation energies were 0.5 eV off for Schottky and Frenkel pairs, nearly all in halides, and a like calculation of neutral oxygen vacancies was 0.8 eV off."}}, "run_times": {"this_property": ["Our DFT code, r²SCAN single point (64 atoms, 20 k-points): 11 s on 16 vCPUs (AMD EPYC).", "Our DFT code, HSE06 single point with band energies (64 atoms, 8 k-points, bands at 1 k-point): 4.0 min on 32 vCPUs (AMD EPYC).", "Our DFT code, r²SCAN single point with band energies (64 atoms, 45 k-points, bands at 4 k-points): 17 s on 16 vCPUs (AMD EPYC).", "Our DFT code, r²SCAN DFPT Γ-point phonons, permittivity and Born charges with their ground state (64 atoms, 20 k-points, further k-points of its own for the field's response): 5.8 min on 16 vCPUs (AMD EPYC).", "pydefect, finite-size charge corrections, 14 runs: 2 to 3 s each on 4 vCPUs (AMD EPYC), summing to 39 s.", "Its runs, timed or not, include those on the perfect crystal, and any on an element, but not those behind its hull of competing phases."]}}